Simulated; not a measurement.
{"formula": "IrH2F6", "space_group": "P2_1/c", "property": "a calculation that gave no result", "of": {"calculation": "magnetocrystalline anisotropy", "settings": {"functional": "r2SCAN", "self-consistent": false}}, "method": {"name": "magnetocrystalline anisotropy, for the crystal as relaxed in r²SCAN+rVV10", "program": "dft"}, "notes": ["The remaining notes are on the crystal's structure and ground state.", "Without a U, the gap in r²SCAN+rVV10 of a compound with moments on an open d shell can be several times too narrow.", "The magnetic orders were compared without spin–orbit coupling, which is strong on Ir, and can change which is lowest.", "r²SCAN+rVV10 can choose the wrong magnetic order, or give one to a crystal that really has none."], "caution": "The crystal's structure or ground state is in some doubt; see the notes after the results.", "structure": {"cell": {"a": 4.502, "b": 4.922, "c": 9.52, "beta": 114.36}, "sites": [["Ir", "2a", 0, 0, 0], ["H", "4e", 0.4406, 0.247, 0.9087], ["F", "4e", 0.0463, 0.6798, 0.3346], ["F", "4e", 0.2713, 0.2045, 0.4817], ["F", "4e", 0.4016, 0.6947, 0.6448]], "relaxed_in": "r²SCAN+rVV10", "starting_structure": "a calculated one from the Alexandria database"}, "ground_state": {"method": "r²SCAN+rVV10", "program": "dft", "energy_above_hull_meV_per_atom": 30, "magnetic_order": "antiferromagnetic", "kind_of_order_is_decided_in_this_method": false}, "notes_on_the_results": {"notes": ["The anisotropy is not settled, since second variation couldn't be solved, and self-consistent runs alone aren't made for an order of so low a symmetry. The finest k-mesh has 90 points, with a smearing of 0.05 eV.", "The remaining notes are on the crystal's structure and ground state.", "The magnetic order is undecided, since the lowest states are too close to rank with confidence.", "The gap depends on the order: in r²SCAN+rVV10 and on the same k-points, another state, with a net moment of 1.0 μB per formula unit, has a gap that is 0.15 eV narrower."]}, "run_times": {"this_calculation": ["r²SCAN single point with force-theorem magnetic anisotropy, stopped by an error (18 atoms, 90 k-points, spin-polarised): 48 s on 16 vCPUs (Intel Xeon).", "r²SCAN single point (18 atoms, 90 k-points, spin-polarised): 27 s on 16 vCPUs (Intel Xeon).", "pymatgen, Ewald sums of magnetic dipoles: 1 s on 4 vCPUs (Intel Xeon).", "Together these used 20 vCPU-minutes."]}}